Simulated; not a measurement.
{"formula": "ZrPd9Al2", "space_group": "P4/mmm", "property": "optical response and colour of a metal", "method": {"name": "r²SCAN", "program": "dft", "known_error": "In our tests on 21 metals, its reflectance near 633 nm missed the measured one by 4 percentage points in the median, but by 19 to 28 in copper, TiN and AuAl₂, and in an earlier test by 38 in VN."}, "notes": ["The spectrum is that of independent particles, without local fields or spin–orbit coupling. The free electrons' damping isn't calculated, but taken as 0.1 eV. The transitions between bands are smeared by 0.1 eV, and their lifetimes, which would smooth peaks and dips, are left out.", "A reflectance is a flat surface's at normal incidence, and the colour is that of its mirror reflection in daylight. They and ε are means over polarisations. The film is free-standing and has that mean ε, and the sunlight is AM1.5G. The sphere is far smaller than the wavelength, and a value for a range is a mean over photon energy.", "The lowest plasmon is taken as the first energy at which ε₁ rises through zero with an ε₂ under 2, or under 5 if that zero is sharp."], "structure": {"cell": {"a": 3.947, "c": 11.568}, "sites": [["Zr", "1a", 0, 0, 0], ["Pd", "1c", 0.5, 0.5, 0], ["Pd", "2e", 0, 0.5, 0.5], ["Pd", "2h", 0.5, 0.5, 0.336], ["Pd", "4i", 0, 0.5, 0.1736], ["Al", "2g", 0, 0, 0.3418]], "relaxed_in": "r²SCAN", "starting_structure": "a calculated one from the Alexandria database"}, "values": {"unscreened_plasma_energy_of_free_electrons_eV": 3.69, "least_unscreened_plasma_energy_over_polarisations_eV": 3.05, "polarisation_of_plasmon_and_onset": "across c", "lowest_plasmon_eV": null, "interband_onset_eV": null, "reflectance_percent": {"450 nm": 63, "550 nm": 63, "633 nm": 59, "650 nm": 58}, "permittivity_at_633_nm": {"ε1": 7.3, "ε2": 33}, "interband_ε2": {"0.5 eV": 52, "0.75 eV": 44, "1 eV": 28, "1.25 eV": 22, "1.5 eV": 28, "2 eV": 33, "3 eV": 13, "5 eV": 6.5}, "colour_CIELAB": {"L*": 83, "a*": -4, "b*": 0, "C*": 4}, "sunlight_absorbed_by_an_opaque_piece_percent": 41, "daylight_through_a_10_nm_film_percent": 12, "width_of_hyperbolic_range_eV": 0.0, "absorption_of_a_small_sphere_in_water_um2_per_um3": {"400 to 700 nm": 12, "700 to 1350 nm": 4.2}, "mean_interband_ε2_from_800_to_2500_nm": 34}, "ground_state": {"method": "r²SCAN", "program": "dft", "energy_above_hull_meV_per_atom": 22, "magnetic_order": "none"}, "notes_on_the_results": {"notes": ["The free electrons' plasma energy is 3.69 eV (4.0 across c and 3.0 along c). The plasmon is given for light polarised across c, where the crystal conducts best. That polarisation's ε₁ first rises through zero at 0.95 eV, but with an ε₂ of 24 that is too damped to count as a plasmon. That polarisation has no plasmon up to 24 eV.", "Up to 8 eV, the mean ε₂ of the transitions between bands has local peaks of 54 at 0.6 eV and 33 at 2.2 eV. For light polarised across c, the ε₂ of the transitions between bands is already over 1 at 0.3 eV, the lowest energy that is looked at, so no onset is given.", "The absorption of a small sphere of it in water has no strong, clear peak between 0.5 and 5 eV, but rises to 81 μm² per μm³ by 5 eV. The sphere's plasmon needs ε₁ near −3.5 and a small ε₂.", "From 0.37 eV to 0.87 eV, ε₁ is negative for one polarisation and positive for another, and that is the widest of several such stretches. But to count as hyperbolic it has to be larger in size than ε₂ in both, and no such range is 0.05 eV wide. Within that stretch it comes nearest at 0.47 eV, where ε is −18 + 61i across c and 18 + 64i along c."]}, "run_times": {"this_property": ["r²SCAN single point with independent-particle optics (12 atoms, 324 k-points, 162-point k-mesh for the optics, 197 bands, k·p interpolation between the k-points): 3.4 min on 4 vCPUs (Intel Xeon)."]}}